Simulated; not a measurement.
{"formula": "TlMo6O17", "space_group": "P-3m1", "property": "relaxed structure and formation energy", "method": {"name": "r²SCAN+U (U = 2.7 eV on Mo)", "program": "dft", "known_error": "On oxides and halides with a U in our tests, it missed measured formation enthalpies by 0.03 eV per atom and volumes by 1% on average. Its competing phases and elements may have used any of our builds. Put on one zero, their energies agreed within 0.13 meV per atom in nine of ten, but about one magnetic run in fifty ended in another state."}, "notes": ["A learned potential took the relaxation's first steps, and DFT finished it. No distortion of lower symmetry was looked for, except any that an order of spins or orbitals brings, so the crystal may be unstable against one.", "The values with spin–orbit coupling rest on a further run, with no atom moved and the spins started along c. All the others leave it out.", "The hull is built from a list of measured and predicted phases of these elements, in the same method. Most of those were relaxed by a learned potential and then loosely by DFT, which in a few left the potential's cell as it was.", "The energies of the metals with a U, and of O₂, F₂ and Cl₂, each have a shift that is fitted to measured formation enthalpies.", "The states at the Fermi level are averaged over about 0.1 eV.", "A label such as Mo1 counts that element's sites, in the structure's order.", "The formation energy is relative to hcp Tl, Mo's fitted energy and O₂'s fitted energy.", "Our list of phases has no other structure of this formula, so none was compared.", "r²SCAN+U can choose the wrong magnetic order, or give one to a crystal that really has none.", "A U can give moments to a compound with one d electron that really has none, as it does the metal SrVO₃, and VO₂, whose ions really pair."], "caution": "Some of these results are doubtful; see the notes after them.", "structure": {"cell": {"a": 5.559, "c": 14.046}, "sites": [["Tl", "1a", 0, 0, 0], ["Mo", "2c", 0, 0, 0.2861], ["Mo", "2d", "1/3", "2/3", 0.1409], ["Mo", "2d", "1/3", "2/3", 0.5687], ["O", "2d", "1/3", "2/3", 0.018], ["O", "3f", 0.5, 0, 0.5], ["O", "6i", 0.1588, 0.8412, 0.1817], ["O", "6i", 0.1631, 0.8369, 0.6551]], "relaxed_in": "r²SCAN+U (U = 2.7 eV on Mo)", "before_relaxation": {"source": "a calculated one from the Materials Project", "space_group": "P-3m1", "cell": {"a": 5.537, "c": 13.984}, "sites": [["Tl", "1a", 0, 0, 0], ["Mo", "2c", 0, 0, 0.2859], ["Mo", "2d", "1/3", "2/3", 0.14], ["Mo", "2d", "1/3", "2/3", 0.5692], ["O", "2d", "1/3", "2/3", 0.0166], ["O", "3f", 0.5, 0, 0.5], ["O", "6i", 0.1588, 0.8412, 0.1816], ["O", "6i", 0.1635, 0.8365, 0.654]]}}, "values": {"formation_energy_eV_per_atom": -1.886, "energy_above_hull_meV_per_atom": 13, "band_gap_eV": 0.0, "states_at_fermi_level_per_eV_per_atom": 0.04, "unenhanced_sommerfeld_coefficient_mJ_per_K2_per_mol_of_atoms": 0.09, "density_g_per_cm3": 4.65, "volume_Å3_per_atom": 15.66, "magnetic_order": "antiferromagnetic", "kind_of_order_is_decided_in_this_method": true, "net_moment_μB_per_formula_unit": 0.0, "formation_energy_with_spin_orbit_eV_per_atom": -1.877, "band_gap_with_spin_orbit_eV": 0.0, "states_at_fermi_level_with_spin_orbit_per_eV_per_atom": 0.04, "dimensions_of_bonding": 3, "is_polar": false, "nearest_neighbours_Å": {"Mo–O": 1.73, "Tl–O": 2.97}, "neighbours": {"Tl": "12 O (6 at 2.97 and 6 at 3.22 Å)", "Mo1": "6 O (3 at 1.77 and 3 at 2.12 Å) [MoO₆ octahedron, uneven bonds, angles 77 to 100°]", "Mo2": "4 O (1 at 1.73 and 3 at 1.78 Å) [MoO₄ tetrahedron]", "Mo3": "6 O (3 at 1.87 and 3 at 2.04 Å) [MoO₆ octahedron, angles 88 to 96°]", "O1": "1 Mo at 1.73 Å and 3 Tl at 3.22 Å", "O2": "2 Mo at 1.87 Å (180° apart)", "O3": "2 Mo at 1.78 and 2.12 Å (155° apart) and 1 Tl at 2.97 Å", "O4": "2 Mo at 1.77 and 2.04 Å (171° apart)"}, "shortest_distances_of_other_pairs_Å": {"Mo–Mo": 3.75, "Tl–Mo": 3.77}, "lowest_mixture_of_other_formulas": [{"formula": "Mo9O26", "space_group": "P2/c", "share_of_atoms": 0.456, "formation_energy_eV_per_atom": -1.916, "structure_is_from": "the Materials Project"}, {"formula": "Tl2Mo4O13", "space_group": "Pbca", "share_of_atoms": 0.396, "formation_energy_eV_per_atom": -1.82, "structure_is_from": "the Materials Project"}, {"formula": "MoO2", "space_group": "P4_2/mnm", "share_of_atoms": 0.148, "formation_energy_eV_per_atom": -2.052, "structure_is_from": "the Materials Project"}], "energy_above_that_mixture_meV_per_atom": 13}, "measured": ["Measured: band gap 0 eV (metallic, no gap)."], "notes_on_the_results": {"notes": ["Through its 12 O, Tl shares faces with 2 Mo, and edges with 6 Tl and 6 Mo. Through its 6 O, Mo1 shares a face with 1 Tl, and corners with 6 Mo (Mo–O–Mo 155 to 171°). Through its 4 O, Mo2 shares edges with 3 Tl, and corners with 3 Mo (Mo–O–Mo 155°). Through its 6 O, Mo3 shares corners with 6 Mo (Mo–O–Mo 171 to 180°).", "The relaxed crystal is itself among the listed phases, one from the Materials Project, and the Materials Project or the COD lists a sample in its space group.", "In its magnetic order, a distortion shifts atoms by up to 0.01 Å, which is averaged out in the structure that is given.", "Occupations of the d shells' natural orbitals, out of 1 for each spin, with U = 2.7 eV on Mo: Mo1, majority 0.45, 0.44, 0.40, 0.39, 0.38 and minority 0.38 × 3, 0.37, 0.34; Mo2, 0.41 × 2, 0.40, 0.38 × 2 in both spins; Mo3, majority 0.63, 0.61, 0.52, 0.35 × 2 and minority 0.36, 0.34, 0.33, 0.29, 0.27.", "The electrons with a U may settle in several states, and this is the lowest that a search found in this cell.", "Its Fermi level lies about 0.9 eV above a gap of about 1.3 eV, with 6 electrons between them for every 48 atoms.", "The crystal comes out as a metal with its U, which suits insulators: a U favours moments, and an order of charges or orbitals that would open a gap can be missed."]}, "run_times": {"relaxation_and_ground_state": ["r²SCAN+U single point, 9 runs (24 atoms): from 20 s (54 k-points, light settings) to 73 s (36 k-points, spin-polarised) on 4 vCPUs (Intel Xeon), summing to 6.2 min.", "r²SCAN+U single point, 9 runs (spin-polarised, light settings): from 9 s (48 atoms, 8 k-points) to 46 s (48 atoms, 36 k-points) on 16 vCPUs, summing to 2.9 min.", "r²SCAN+U search for the lowest filling of the orbitals, 2 runs (spin-polarised, light settings): 44 s (48 atoms, 4 k-points) and 4.8 min (24 atoms, 9 k-points) on 4 vCPUs (Intel Xeon).", "r²SCAN+U relaxation, 3 runs (spin-polarised): from 33 s (24 atoms, 144 k-points, 7 steps) to 1.7 min (48 atoms, 126 k-points, 2 steps) on 16 vCPUs, summing to 3.6 min.", "r²SCAN+U single point, 5 runs (24 atoms, 54 k-points, spin-polarised, light settings): 48 to 62 s each on 4 vCPUs (Intel Xeon), summing to 4.5 min.", "r²SCAN+U single point, 3 runs (48 atoms, spin-polarised, light settings): from 35 s to 47 s (both of those: 8 k-points) on 16 vCPUs, summing to 2.0 min.", "r²SCAN+U relaxation (24 atoms, 243 k-points, spin-polarised, 4 steps): 2.2 min on 16 vCPUs (AMD EPYC).", "r²SCAN+U single point with band energies (48 atoms, 126 k-points, bands at 124 k-points, spin-polarised): 2.1 min on 16 vCPUs (AMD EPYC).", "r²SCAN+U single point with density of states (48 atoms, 30 k-points, 240-point k-mesh for the density of states, spin-polarised): 58 s on 16 vCPUs (AMD EPYC).", "r²SCAN+U+SOC single point with density of states (48 atoms, 30 k-points, 240-point k-mesh for the density of states): 4.2 min on 16 vCPUs (AMD EPYC).", "Together these used 5.9 vCPU-hours."]}}